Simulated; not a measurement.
{"formula": "BaCa2MgSi2O8", "space_group": "P-3", "property": "core-level shift in X-ray photoemission", "of": {"line": "Ca 2p", "reference": "calcium, in space group 225"}, "method": {"name": "r²SCAN without spin–orbit coupling, with a core electron taken out of one atom in a supercell of 42 atoms, and the valence electrons relaxed (ΔSCF). Our own script subtracts the reference crystal's result", "program": "VASP 6.6.1, with our DFT code and pydefect 0.10.1 for a charged supercell's images", "known_error": "In our tests on 16 lines of oxides with a gap, 11 shifts were 0.4 to 1.5 eV above the measured ones, by 1.1 on average, and the others, which were Ti's and those of the narrow-gap Bi₂O₂Se, were up to 0.8 below them."}, "notes": ["The hole leaves the supercell charged. The screening part includes a correction of +0.82 eV for its periodic images, with the electrons' permittivity of 3.1 to 3.2 that our DFT code gives in r²SCAN.", "Counted from the valence band's top, as the known error's measurements of such crystals are too, a shift tells as much of that top as of the atom's charge. Counted from the Fermi level, as most spectra are, the line would lie higher by up to that top's real distance from the conduction band. The top is r²SCAN's, whose error differs between kinds of state, so a small shift between two crystals with unlike tops may be the functional's.", "A positive shift is a higher binding energy than the reference's. The initial-state part is from the level's depth in the ground state, and the screening part is positive where the hole is screened less well than in the reference. Satellites, vibrations and surfaces are left out.", "The level's depth is from the crystal's own cell, and the screening part from two runs of the supercell with the same settings, with the hole and without. There the hole's atom is a species of its own, and the others may have softer PAW files.", "The reference was calculated at its measured structure.", "The remaining notes are on the crystal's structure and ground state.", "The gap in r²SCAN is typically 20 to 30% too narrow, by our tests."], "caution": "The crystal's structure or ground state is in some doubt; see the notes after the results.", "structure": {"cell": {"a": 5.425, "c": 6.8}, "sites": [["Ba", "1a", 0, 0, 0], ["Ca", "2d", "1/3", "2/3", 0.3407], ["Mg", "1b", 0, 0, 0.5], ["Si", "2d", "1/3", "2/3", 0.7727], ["O", "2d", "1/3", "2/3", 0.0085], ["O", "6g", 0.1163, 0.3544, 0.6752]], "relaxed_in": "r²SCAN", "starting_structure": "a measured one from the Crystallography Open Database"}, "values": {"binding_energy_from_the_valence_band_top_eV": 344.46, "binding_energy_shift_eV": -1.74, "initial_state_part_eV": -4.55, "screening_part_eV": 2.81, "counted_from": "the valence band's top", "reference_counted_from": "the Fermi level"}, "ground_state": {"method": "r²SCAN", "program": "our DFT code", "energy_above_hull_meV_per_atom": 0, "magnetic_order": "none"}, "notes_on_the_results": {"notes": ["The remaining notes are on the crystal's structure and ground state.", "Learned potentials relaxed some other structures of this formula and put them higher, and DFT didn't calculate them, so one may still be lower."]}, "run_times": {"this_property": ["Our DFT code, r²SCAN DFPT permittivity and Born charges with their ground state (14 atoms, 72 k-points, further k-points of its own for the field's response): 9 s on 16 vCPUs (AMD EPYC).", "pydefect, image-charge correction: 2 s on 4 vCPUs (AMD EPYC).", "Its runs, timed or not, include those on its reference."]}}